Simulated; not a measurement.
{"material": "amorphous SiO₂/largely crystalline HfO₂ with an oxide layer of 50% Mo and 50% Ta", "family": "dipole layers between amorphous silica and largely crystalline hafnia", "design": {"dopant": "Mo", "codopant": "Ta", "share": 50}, "added_cations_1e14_per_cm2": {"Mo": 3.63, "Ta": 3.63}, "method": "Learned potentials made this structure. NEP89 quenched the two films, and PET-MAD relaxed them, and then, with every mass set to 25 u, melted the middle of the stack at 5000 K, held it at 3200 K for 4.5 ps, cooled it to 1400 K in 9 ps and then to 100 K, and relaxed it. r²SCAN at 500 eV (PAW, Γ point, dipole correction) then relaxed it for up to 12 steps, towards 0.12 eV/Å. Atoms tagged 0 stayed where the potentials put them, and those tagged 2 moved as one body. The undoped stacks' and crystalline oxides' values were calculated beforehand in the DFT code, with the same PAW files. A threshold shift is the vacuum step of a blank, which is the same stack with a layer of HfO₂, less this stack's.", "check_against_measurements": "This method missed its check: for six elements, differences between mean shifts were 0.32 V off, where 0.25 was allowed and predicting no change gives 0.44. That supports a large change's direction, and not its size. The other quantities are unchecked. No measured shift was compared for Mo.", "limits": "There is no silicon channel, gate metal or fixed charge, and the layer was put at the interface by hand. The potentials have no explicit long-range electrostatics. PET-MAD's energies favour large dipoles more than r²SCAN's do, so it probably exaggerates differences between layers. The slab's free faces can set its gap. The melt's height is fixed by an assumed volume for each oxide, which the added thickness mostly repeats.", "note": "This is one small glass. Its step scatters from glass to glass by 0.6 to 1.2 V, depending on the layer, so only the mean of many is a prediction. A state's shares are as the DFT code divides it among the atoms, and another division would give other shares.", "zero_of_the_shifts": "The blank only adds HfO₂ to HfO₂, which should shift nothing, yet its vacuum step lies 0.26 ± 0.05 V from that of the stack with no layer, for an unknown cause. So the zero of these shifts is unsure by about that much, and those from the blank were mostly more negative than the measured ones.", "threshold_shift_of_all_cells_V": {"mean": -0.344, "standard_error": 0.074, "cells": 125, "mean_from_the_stack_with_no_layer": -0.078}, "r2SCAN": {"vacuum_step_hafnia_less_silica_eV": 0.1, "slab_gap_eV": 1.658, "highest_filled_state_shares": {"O": 0.95, "Si": 0.0, "Hf": 0.05, "Mo": 0.0, "Ta": 0.0}, "lowest_empty_state_shares": {"O": 0.38, "Si": 0.01, "Hf": 0.02, "Mo": 0.58, "Ta": 0.01}, "threshold_shift_V": -1.708, "largest_force_left_eV_per_angstrom": 0.078, "dopants": {"Mo": {"effective_coordination_number": 3.88, "oxygen_bond_angstrom": 1.779, "share_of_its_oxygens_on_Si": 0.19, "share_of_its_oxygens_on_Hf": 0.19}, "Ta": {"effective_coordination_number": 5.12, "oxygen_bond_angstrom": 1.94, "share_of_its_oxygens_on_Si": 0.05, "share_of_its_oxygens_on_Hf": 0.68}}, "Si_O_Si_bridges": 46, "oxygens_on_one_Si": 4, "O_O_bonds": 0}, "structure_from_the_learned_potentials": {"cell_angstrom": [10.5, 10.5, 30.0], "elements": "O O O Si O Si O Si O O O Si Si O Si O Si O O Si O O O Si Si O O O Si Si O Si O Si O Si O Si O Si O O Si O Si O O O O Si O O O O O O O O O O Si O Si O Si O O O O O Si O Hf Hf O Hf O O O O O O Hf O Hf Hf O Hf O Hf O O O O O Hf Hf Hf O O Hf O Hf O O O O Hf Hf O O O Hf O O O Hf O O Hf O O O Hf O O O O O O Hf O Hf O O O Hf O O Hf O O Hf O O Mo Mo Ta O O O O Mo O O O O O O Mo O O O O Ta Ta O Ta O O O O O O", "tags": "111010011010001111101001000000111001010101100100101101010011110010001110222112122122121111221112111212121121212122121122212221212111212212121221111111111111111111111111111111", "positions_angstrom": [[2.592, 5.719, 9.864], [8.205, 2.692, 12.273], [4.376, 0.77, 9.719], [3.048, 6.274, 8.38], [8.452, 4.701, 9.984], [3.704, 4.766, 5.915], [3.866, 1.414, 7.426], [3.693, 2.133, 10.338], [10.266, 8.641, 11.952], [5.513, 8.206, 5.3], [6.54, 4.683, 12.011], [8.765, 9.824, 6.233], [5.03, 0.634, 8.242], [2.208, 0.648, 5.477], [0.844, 7.866, 11.024], [3.002, 1.503, 11.67], [5.606, 7.099, 8.929], [7.733, 9.564, 11.499], [8.512, 1.772, 9.777], [8.962, 6.721, 6.424], [5.681, 5.646, 9.67], [8.94, 5.704, 7.704], [10.147, 10.12, 5.389], [2.68, 5.85, 11.498], [7.987, 1.631, 8.22], [7.657, 6.452, 5.454], [0.04, 3.918, 8.861], [5.44, 9.821, 7.351], [5.764, 9.775, 5.744], [8.961, 4.293, 8.501], [2.464, 2.928, 9.627], [6.965, 8.182, 11.253], [0.746, 1.148, 9.196], [3.611, 1.467, 5.825], [2.461, 5.691, 5.312], [9.088, 5.856, 10.971], [8.666, 0.412, 7.423], [9.226, 2.035, 11.238], [1.766, 6.825, 7.559], [0.61, 10.036, 9.022], [6.324, 6.992, 7.498], [9.039, 5.2, 12.46], [5.322, 4.771, 10.998], [6.371, 1.542, 8.293], [6.106, 6.777, 5.892], [9.707, 0.639, 11.864], [8.414, 3.063, 7.571], [5.112, 5.533, 5.489], [1.444, 8.917, 9.909], [1.471, 6.856, 5.95], [8.043, 7.063, 10.92], [9.614, 9.67, 9.613], [4.819, 0.511, 5.149], [0.276, 3.573, 14.296], [8.879, 8.308, 6.829], [4.817, 3.273, 10.612], [3.632, 4.993, 7.536], [3.628, 3.132, 5.503], [0.022, 6.502, 10.546], [0.12, 2.858, 11.089], [9.315, 9.737, 11.229], [5.135, 0.846, 13.543], [1.202, 9.896, 5.895], [1.726, 8.403, 5.416], [7.826, 4.153, 12.809], [1.096, 9.805, 7.5], [4.09, 7.516, 8.579], [7.354, 10.024, 5.416], [1.818, 5.74, 15.318], [1.909, 4.857, 12.573], [0.854, 2.728, 9.637], [10.402, 6.494, 5.682], [4.094, 9.452, 24.417], [9.351, 9.447, 24.43], [5.241, 0.698, 24.851], [3.088, 9.46, 20.709], [5.809, 6.266, 14.99], [0.314, 2.446, 23.033], [5.136, 9.067, 15.07], [5.566, 5.95, 23.032], [5.237, 4.201, 24.847], [1.592, 9.542, 19.341], [4.09, 5.948, 24.417], [8.097, 2.447, 22.846], [5.818, 0.619, 19.453], [1.432, 0.698, 23.315], [6.903, 4.201, 21.183], [0.302, 7.837, 19.601], [6.996, 0.663, 21.19], [8.321, 5.907, 20.705], [0.317, 9.448, 23.034], [8.092, 5.95, 22.846], [1.763, 4.247, 21.162], [9.344, 4.227, 20.477], [4.222, 4.147, 20.813], [1.426, 7.697, 23.311], [5.601, 4.257, 19.326], [2.923, 2.586, 20.717], [6.933, 7.666, 21.192], [2.8, 0.703, 24.79], [8.467, 7.897, 17.234], [10.494, 7.693, 24.845], [2.964, 5.927, 20.624], [5.236, 7.699, 24.848], [6.679, 2.459, 19.332], [9.562, 0.743, 21.153], [8.055, 0.699, 24.808], [5.68, 7.585, 19.495], [4.091, 2.448, 24.419], [4.166, 0.769, 20.644], [2.84, 5.945, 22.828], [4.188, 7.718, 20.91], [1.428, 4.196, 23.312], [2.845, 9.459, 22.83], [7.451, 4.084, 14.364], [5.572, 9.451, 23.038], [8.288, 2.551, 20.662], [4.336, 5.977, 19.071], [2.797, 4.2, 24.786], [9.348, 2.444, 24.429], [0.312, 5.946, 23.029], [9.534, 7.68, 21.178], [8.051, 7.699, 24.803], [6.682, 4.199, 23.328], [10.494, 4.195, 24.847], [9.758, 1.234, 15.16], [2.844, 2.446, 22.829], [5.972, 4.227, 17.216], [2.798, 7.7, 24.78], [6.935, 9.387, 19.391], [8.304, 9.404, 20.835], [8.334, 5.972, 16.542], [9.346, 5.945, 24.428], [5.831, 0.409, 17.424], [8.05, 4.198, 24.802], [8.1, 9.456, 22.847], [1.782, 6.957, 16.964], [10.498, 0.696, 24.85], [1.664, 0.721, 21.212], [6.686, 0.7, 23.332], [3.901, 2.677, 18.64], [5.571, 2.449, 23.039], [6.681, 7.7, 23.329], [1.694, 7.664, 21.159], [6.152, 7.815, 12.614], [1.813, 4.203, 14.363], [3.502, 1.271, 13.435], [2.518, 1.982, 17.494], [9.007, 6.972, 18.923], [9.33, 1.722, 18.934], [6.054, 8.283, 9.934], [7.874, 8.136, 15.074], [9.406, 1.153, 16.801], [9.667, 9.54, 19.278], [2.523, 0.088, 14.136], [6.195, 8.074, 17.364], [8.58, 10.092, 16.936], [0.083, 7.889, 17.13], [2.125, 7.33, 11.856], [6.265, 7.812, 14.47], [1.667, 6.385, 18.885], [2.122, 3.266, 16.247], [4.406, 9.324, 18.965], [0.653, 0.877, 17.407], [7.494, 4.361, 16.236], [0.287, 0.643, 19.689], [4.229, 5.614, 11.848], [4.727, 9.464, 16.998], [3.19, 8.21, 16.81], [1.537, 2.172, 19.22], [3.266, 3.037, 14.029], [8.48, 2.868, 16.769], [6.828, 5.872, 19.29], [3.357, 0.492, 16.796]]}, "structure_after_r2SCAN": {"cell_angstrom": [10.5, 10.5, 30.0], "elements": "O O O Si O Si O Si O O O Si Si O Si O Si O O Si O O O Si Si O O O Si Si O Si O Si O Si O Si O Si O O Si O Si O O O O Si O O O O O O O O O O Si O Si O Si O O O O O Si O Hf Hf O Hf O O O O O O Hf O Hf Hf O Hf O Hf O O O O O Hf Hf Hf O O Hf O Hf O O O O Hf Hf O O O Hf O O O Hf O O Hf O O O Hf O O O O O O Hf O Hf O O O Hf O O Hf O O Hf O O Mo Mo Ta O O O O Mo O O O O O O Mo O O O O Ta Ta O Ta O O O O O O", "tags": "111010011010001111101001000000111001010101100100101101010011110010001110222112122122121111221112111212121121212122121122212221212111212212121221111111111111111111111111111111", "positions_angstrom": [[2.579, 5.727, 9.855], [8.206, 2.713, 12.274], [4.373, 0.77, 9.714], [3.048, 6.274, 8.38], [8.452, 4.719, 9.973], [3.704, 4.766, 5.915], [3.866, 1.414, 7.426], [3.703, 2.142, 10.337], [10.271, 8.658, 11.955], [5.513, 8.206, 5.3], [6.544, 4.681, 11.968], [8.765, 9.824, 6.233], [5.03, 0.634, 8.242], [2.208, 0.648, 5.477], [0.843, 7.876, 11.027], [3.063, 1.547, 11.695], [5.607, 7.111, 8.93], [7.737, 9.583, 11.484], [8.51, 1.777, 9.775], [8.962, 6.721, 6.424], [5.682, 5.658, 9.653], [8.94, 5.704, 7.704], [10.147, 10.12, 5.389], [2.668, 5.856, 11.496], [7.987, 1.631, 8.22], [7.657, 6.452, 5.454], [0.04, 3.918, 8.861], [5.44, 9.821, 7.351], [5.764, 9.775, 5.744], [8.961, 4.293, 8.501], [2.464, 2.924, 9.624], [6.95, 8.208, 11.255], [0.75, 1.153, 9.187], [3.611, 1.467, 5.825], [2.461, 5.691, 5.312], [9.071, 5.876, 10.971], [8.666, 0.412, 7.423], [9.219, 2.047, 11.243], [1.766, 6.825, 7.559], [0.616, 10.041, 9.026], [6.324, 6.992, 7.498], [9.025, 5.222, 12.452], [5.319, 4.778, 10.975], [6.371, 1.542, 8.293], [6.106, 6.777, 5.892], [9.707, 0.652, 11.862], [8.414, 3.063, 7.571], [5.112, 5.533, 5.489], [1.446, 8.928, 9.911], [1.471, 6.856, 5.95], [8.02, 7.078, 10.931], [9.618, 9.68, 9.612], [4.819, 0.511, 5.149], [0.139, 3.773, 14.279], [8.879, 8.308, 6.829], [4.83, 3.286, 10.556], [3.632, 4.993, 7.536], [3.628, 3.132, 5.503], [0.004, 6.527, 10.541], [0.119, 2.857, 11.085], [9.319, 9.75, 11.23], [5.178, 1.058, 13.649], [1.202, 9.896, 5.895], [1.726, 8.403, 5.416], [7.812, 4.174, 12.809], [1.096, 9.805, 7.5], [4.09, 7.516, 8.579], [7.354, 10.024, 5.416], [1.727, 5.926, 15.248], [1.881, 4.895, 12.563], [0.856, 2.73, 9.64], [10.402, 6.494, 5.682], [3.975, 9.687, 24.379], [9.232, 9.682, 24.391], [5.122, 0.934, 24.813], [2.968, 9.683, 20.682], [5.836, 6.351, 15.008], [0.196, 2.682, 22.994], [5.013, 9.159, 15.025], [5.447, 6.186, 22.994], [5.118, 4.437, 24.808], [1.474, 9.772, 19.312], [3.971, 6.184, 24.378], [7.978, 2.682, 22.808], [5.692, 0.854, 19.398], [1.313, 0.934, 23.276], [6.783, 4.435, 21.136], [0.191, 8.069, 19.569], [6.87, 0.898, 21.134], [8.201, 6.133, 20.674], [0.198, 9.684, 22.996], [7.973, 6.186, 22.807], [1.646, 4.481, 21.107], [9.218, 4.459, 20.436], [4.103, 4.361, 20.764], [1.308, 7.933, 23.272], [5.486, 4.488, 19.287], [2.798, 2.814, 20.684], [6.818, 7.903, 21.146], [2.682, 0.939, 24.751], [8.364, 8.106, 17.205], [10.375, 7.928, 24.806], [2.838, 6.152, 20.59], [5.117, 7.934, 24.809], [6.55, 2.685, 19.289], [9.439, 0.972, 21.126], [7.936, 0.934, 24.769], [5.559, 7.807, 19.468], [3.972, 2.684, 24.381], [4.041, 0.988, 20.593], [2.721, 6.181, 22.789], [4.076, 7.957, 20.88], [1.309, 4.432, 23.274], [2.727, 9.695, 22.791], [7.392, 4.15, 14.341], [5.453, 9.687, 22.999], [8.16, 2.785, 20.628], [4.211, 6.207, 19.045], [2.678, 4.435, 24.747], [9.23, 2.68, 24.39], [0.193, 6.181, 22.99], [9.424, 7.91, 21.136], [7.932, 7.935, 24.764], [6.563, 4.435, 23.29], [10.375, 4.431, 24.808], [9.628, 1.483, 15.15], [2.725, 2.682, 22.79], [5.825, 4.442, 17.181], [2.679, 7.936, 24.741], [6.806, 9.621, 19.345], [8.174, 9.631, 20.796], [8.24, 6.167, 16.521], [9.227, 6.18, 24.39], [5.686, 0.615, 17.358], [7.932, 4.433, 24.764], [7.982, 9.692, 22.808], [1.642, 7.166, 16.901], [10.379, 0.931, 24.811], [1.538, 0.951, 21.172], [6.567, 0.935, 23.293], [3.766, 2.865, 18.588], [5.452, 2.684, 23.0], [6.562, 7.935, 23.291], [1.581, 7.888, 21.111], [6.101, 7.892, 12.598], [1.701, 4.33, 14.398], [3.522, 1.367, 13.484], [2.372, 2.18, 17.467], [8.88, 7.212, 18.888], [9.203, 1.96, 18.904], [6.068, 8.307, 9.91], [7.787, 8.327, 15.023], [9.262, 1.394, 16.789], [9.546, 9.765, 19.246], [2.615, 0.081, 14.095], [6.069, 8.285, 17.328], [8.44, 10.332, 16.911], [-0.048, 8.11, 17.059], [2.134, 7.348, 11.84], [6.186, 7.934, 14.467], [1.543, 6.622, 18.821], [1.949, 3.503, 16.245], [4.268, 9.541, 18.908], [0.511, 1.089, 17.386], [7.341, 4.59, 16.196], [0.163, 0.864, 19.668], [4.221, 5.61, 11.824], [4.605, 9.655, 16.964], [3.047, 8.411, 16.77], [1.41, 2.393, 19.19], [3.116, 3.08, 14.096], [8.34, 3.117, 16.77], [6.706, 6.103, 19.249], [3.224, 0.714, 16.744]]}, "run_times": ["melt and quench of 2 cells with the learned potential PET-MAD, 64 runs (174 atoms): 3,138 to 5,772 s each on 4 vCPUs (AMD EPYC, Intel Xeon).", "r²SCAN relaxation, 128 runs (174 atoms): 139 to 947 s each on 16 vCPUs (AMD EPYC, Intel Xeon).", "HSE06 single point, 4 runs (174 atoms): 534 to 1,585 s each on 16 vCPUs (AMD EPYC, Intel Xeon)."]}